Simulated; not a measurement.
{"formula": "HfZrO4", "space_group": "I4_1md", "property": "spin–orbit splittings at the band edges", "method": {"name": "r²SCAN with spin–orbit coupling", "program": "dft", "known_error": "In our tests on 11 semiconductors with no atom heavier than tellurium, r²SCAN's split-off energies were typically 5% under the measured ones (in Carrier and Wei, arXiv:cond-mat/0403409), while its gaps are usually too narrow, and its spin splittings have had only one test against measurement (Sakano et al., arXiv:1205.3005)."}, "notes": ["The bands, and so the gap, were made self-consistent with spin–orbit coupling, with no atom moved.", "Coordinates of k are in the reciprocal axes of the conventional cell.", "The remaining notes are on the crystal's structure and ground state.", "The gap in r²SCAN is typically 20 to 30% too narrow, by our tests."], "structure": {"cell": {"a": 7.178, "c": 10.43}, "sites": [["Hf", "8b", 0, 0.2498, 0], ["Zr", "8b", 0, 0.2502, 0.501], ["O", "4a", 0, 0, 0.1514], ["O", "4a", 0, 0, 0.4016], ["O", "4a", 0, 0, 0.6531], ["O", "4a", 0, 0, 0.9029], ["O", "16c", 0.2482, 0.2489, 0.8488]], "relaxed_in": "r²SCAN", "starting_structure": "a calculated one from the Alexandria database"}, "values": {"r²SCAN_gap_without_the_coupling_eV": 4.82, "r²SCAN_gap_with_the_coupling_eV": 4.82, "valence_top_at": "near k = (0.44, 0.44, 0)", "conduction_bottom_at": "Γ", "valence_spin_splitting_meV": 2, "conduction_spin_splitting_meV": 0, "conduction_spin_splitting_coefficient_α_eV_Å": "under 0.05"}, "ground_state": {"method": "r²SCAN", "program": "dft", "energy_above_hull_meV_per_atom": 37, "magnetic_order": "none"}, "notes_on_the_results": {"notes": ["Without the coupling, neither edge is a threefold level that lies clear of the other bands, so no split-off energy is given.", "Spins at the valence edge: the band's two branches lie 1.9 meV apart. The edge lies 0.077 Å⁻¹ from the zone-boundary point k = (0.5, 0.5, 0), where time reversal makes them meet, and 7.6 meV higher than the band there. That is more than the splitting, so the edge has been moved by something else, and no linear coefficient describes it.", "Spins at the conduction edge: the band's two branches lie within 1 meV of each other. Near Γ they have no splitting that is linear in k, or one with a coefficient under 0.05 eV Å."]}, "run_times": {"this_property": ["r²SCAN+SOC single point with band energies (24 atoms, 75 k-points, with a search for the band edges over many further k-points): 86 s on 16 vCPUs (AMD EPYC)."]}}